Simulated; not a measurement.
{"formula": "MgAu5Zn4", "space_group": "P4/mmm", "property": "Bader charges", "method": {"name": "r²SCAN, with Bader's analysis of the density", "program": "our DFT code", "known_error": "In our tests on over 100 crystals, our DFT code's and VASP's mean charges of an element differed by 0.01 e in the median, and by about 0.3 e at most, in perchlorates, where our DFT code's match a calculation with all the electrons."}, "notes": ["Sites are numbered by element in the order of the structure's list, and are given only where an element's atoms differ by 0.05 e or more.", "A Bader charge is not an oxidation state: in a salt it's usually smaller, and in an alloy it also counts how the atoms share the space.", "Our own script averages the atoms' charges, and gives any maximum of the density on a bond between two like atoms of a non-metal or metalloid to those atoms.", "Electrons between the atoms, as in an electride, count as an atom's unless the density has a maximum there.", "The values leave out spin–orbit coupling."], "values": {"mean_charges_e": {"Mg": 1.63, "Au": -0.82, "Zn": 0.62}, "charges_of_unlike_sites_e": {"Au1": -0.62, "Au2": -1.11, "Au3": -0.63}, "mean_basin_volumes_Å3": {"Mg": 5.6, "Au": 21.7, "Zn": 11.4}}, "structure": {"cell": {"a": 3.165, "c": 15.959}, "sites": [["Mg", "1a", 0, 0, 0], ["Au", "1d", 0.5, 0.5, 0.5], ["Au", "2h", 0.5, 0.5, 0.1087], ["Au", "2h", 0.5, 0.5, 0.3039], ["Zn", "2g", 0, 0, 0.2061], ["Zn", "2g", 0, 0, 0.4015]], "relaxed_in": "r²SCAN", "starting_structure": "a calculated one from the Alexandria database"}, "ground_state": {"method": "r²SCAN", "program": "our DFT code", "energy_above_hull_meV_per_atom": 10, "magnetic_order": "none"}, "run_times": {"this_property": ["Our DFT code, r²SCAN single point with Bader charges (10 atoms, 576 k-points): 31 s on 4 vCPUs (AMD EPYC)."]}}